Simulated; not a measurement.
{"title": "O₃ breaking its O–O bond, on bare TiN(111), ending in Ti", "sort": "an etchant's dissociation", "process": "chemical etching, by neutral molecules or atoms in a vacuum, with no ions, light or solvent", "equation": "the surface + O₃(g) → 3 O (each on 3 Ti)", "notation": "A star marks an atom that is bound to the rest of the solid, a dot a dangling bond, and (g) one molecule or atom in the gas.", "surface": "bare TiN(111), ending in Ti.", "molecules": ["O₃, ozone"], "series": [{"series": "A molecule breaks one of its bonds on a bare surface (the surface: bare TiN(111), ending in Ti)", "what_changes": "the etchant", "here": "O₃"}, {"series": "A molecule breaks one of its bonds on a bare surface (the etchant: O₃)", "what_changes": "the surface and its site", "here": "bare TiN(111), ending in Ti"}], "method": {"slab": "The slab was cut from the bulk crystal, with 7 atomic layers, of which 4 are Ti. The lowest 3 are held at the bulk's places. A held layer of O covers its back. For this record DFT relaxed all but the 48 held atoms of the slab's 96 (Ti₄₈N₃₆O₁₂), in a periodic cell of 10.35 by 10.35 Å at 120° (0.93 nm²) that is 25 Å high.", "dft": "Plane-wave PAW DFT, with a cutoff of 540 eV (around which the plane waves fade out), a 3×3 mesh of k-points shifted from Γ by 0.5 and 0.5 of a step, Gaussian smearing of 0.2 eV and a dipole correction. Each gas is one molecule in a box, at the same cutoff. Structures were converged on r²SCAN+rVV10's own forces, to 0.03 eV/Å unless a doubt says otherwise, by our optimiser, in which a learned potential only chooses the next point. Each energy is then a single point with a search for lower electronic states, magnetic ones included. The values in rev-vdW-DF2 and RPBE are such single points on r²SCAN+rVV10's structures, and not those methods' own minima or saddles. RPBE has no dispersion term, so can put a state that dispersion binds, as it does a large adsorbed molecule, far too high.", "search": "Paths were searched with the potential PET-MAD (PET-MAD-S 1.6, learned from r²SCAN without spin), with D3(BJ) added. From 2 choices of reacting atoms it relaxed 80 poses with the bonds half made, tried to climb from 0 of them to saddles, and drove the bonds from 10 other starts, and found 10 paths, repeats included. The choices were of these sorts: with only O drawn to Ti; with O drawn to Ti and O to Ti. One of the lowest paths was then tried in DFT. A lower path, or another reaction altogether, may exist. Any barrier between the gas and the path's start wasn't searched for in DFT. Beside those counts, a second search from 20 new starts, with another learned potential, offered DFT no further path. The lowest product was sought from poses of the whole gas, and then by 790 relaxations in another learned potential, with the fragments set down at random sites or as in like cases' products. DFT relaxed 2 of the forms that those searches gave. The times that are listed leave out those searches' runs on the potentials.", "zero_point_terms": "They are harmonic, from the vibrations of 10 atoms at and around the reacting bonds, with all the others held.", "warnings": "The optimiser's points go through the program's interface for dynamics, which can warn of a trajectory's energy whenever the search jumps to an unrelated structure. A real change of electronic state at a given structure shows against its single point, and is then listed as a doubt."}, "known_errors": ["This sort of step hasn't been checked against measurements. Where 17 saddles from the same search were set against experiments, mostly for small molecules on silicon and metals, r²SCAN+rVV10's energy from the gas was off by 0.38 eV on average (70% of their mean size), and too low in 16. In a related check of 14 measured bonds of H, O, Cl and I atoms to metals, r²SCAN+rVV10 overbound by a mean 12% (28% in the four with a halogen), where RPBE erred by 5%.", "In a random 44 steps with a whole barrier, a harder search from another seed moved that by a mean 0.04 eV (3%), and lowered no highest saddle by over 0.05 eV, but in two it found only a barrier 0.3 or 0.5 eV (5 or 48%) higher. Of eight with a partial or stray path, it lowered one by 1.05 eV (75% of those barriers' mean). Of 11 with no barrier, it gave a saddle in one. ", "Energies are electronic ones, extrapolated to no smearing, with no zero-point, thermal or entropy terms and no spin–orbit coupling. They hold for this slab and coverage, and the slab's size wasn't varied for this case."], "doubts": ["Some of these results are doubtful; see the notes after them."], "reacting_bonds": {"mechanism_searched": "One O–O bond parts. The halves were drawn towards open atoms of the surface, but are free to end anywhere, or to part further.", "site_and_mechanism": "with O drawn to Ti and O to Ti", "bonds_to_break": ["O97–O98"], "pairs_that_the_search_drew_together": ["Ti73–O97", "Ti74–O98"]}, "outcome": "No barrier was found along this path. DFT followed it downhill to the reacted state. It starts 0.94 eV below the reactants apart, with the gas's nearest atom 2.9 Å from one of the surface's. The lowest product found with the same fragments as the path's end is another form of 3 O (each on 3 Ti). A separate search gave no usable product with just one of the gas's bonds parted.", "values": [{"quantity": "barrier from the path's start to its end", "definition": "No saddle was found, in r²SCAN+rVV10. The other methods didn't test that.", "eV": {"r²SCAN+rVV10": 0.0}}, {"quantity": "reaction energy", "definition": "The energy of the path's end less that of the reactants apart. It's negative where the step releases energy. The product is the minimum in which this path ends, and may not be the lowest.", "eV": {"r²SCAN+rVV10": -17.87, "rev-vdW-DF2": -17.0, "RPBE": -15.58}, "agreement": "The slab's 2 methods with dispersion agree on the sign, and span 0.87 eV, or 5% of r²SCAN+rVV10's value. RPBE, without dispersion, has the same sign as r²SCAN+rVV10.", "zero_point_term_to_add_eV": {"r²SCAN+rVV10": 0.06}}, {"quantity": "reaction energy to the lowest product found", "definition": "The energy of splitting into the same fragments, to the lowest product of a separate search over sites and conformers, which a learned potential proposed and DFT relaxed. No path to that product was calculated. This case's series take this value. In it O97 is bonded to Ti73, Ti76 and Ti77; O98 is bonded to Ti84, Ti75 and Ti76; O99 is bonded to Ti74, Ti81 and Ti77.", "eV": {"r²SCAN+rVV10": -19.23, "rev-vdW-DF2": -18.33, "RPBE": -16.77}, "agreement": "The slab's 2 methods with dispersion agree on the sign, and span 0.90 eV, or 5% of r²SCAN+rVV10's value. RPBE, without dispersion, has the same sign as r²SCAN+rVV10."}], "notes": ["In rev-vdW-DF2 the atoms' moments differ much from r²SCAN+rVV10's in the path's end.", "In RPBE the atoms' moments differ much from r²SCAN+rVV10's in the path's end."], "states": {"about": "All of these are r²SCAN+rVV10's, unless a key names another method. An atom's number is its place in the cell, and a bonded neighbour is any atom within about 1.3 times the sum of the covalent radii, which at a saddle can be a mere contact. Energies count from the surface before the step, with any arriving gas far away. Atoms' moments are Hirshfeld's. Where a molecule has no bound empty level, its LUMO is a state of its box. A d band's centre is taken from 10 eV below the Fermi level to 5 eV above. The dipole is the whole cell's, and is positive where its positive end is on top.", "in_order": [{"state": "the surface before the step", "is": "a minimum", "bonded_neighbours_Å": {"Ti73": "N70 2.06, N72 2.06, N61 2.06", "Ti74": "N71 2.06, N62 2.06, N61 2.06"}, "bader_charges_e": {"Ti73": 1.04, "Ti74": 1.04}, "moments_muB": {"cell": 9.29, "Ti73": 0.79, "Ti74": 0.79}, "work_function_eV": 4.57, "d_band_centres_from_the_fermi_level_eV": {"Ti73": 0.89, "Ti74": 0.89}, "cell's_moment_by_method_muB": {"r²SCAN+rVV10": 9.3, "rev-vdW-DF2": 7.4, "RPBE": 8.1}, "dipole_e_Å": 0.73}, {"state": "the arriving gas", "is": "a molecule of O₃", "lengths_Å": {"O97–O98": 1.27}, "bonded_neighbours_Å": {"O97": "O98 1.27", "O98": "O99 1.27, O97 1.27"}, "bader_charges_e": {"O97": -0.1, "O98": 0.21}, "moments_muB": {"molecule": 0.0, "O97": -0.34, "O99": 0.34}, "homo_lumo_gap_eV": {"r²SCAN+rVV10": 2.37}}, {"state": "the path's start", "is": "no minimum, but the point from which DFT's free relaxation began, as the potential's search placed it", "energy_eV": -0.94, "lengths_Å": {"O97–O98": 1.36, "Ti73–O97": 4.27, "Ti74–O98": 4.15}}, {"state": "the path's end", "is": "a minimum", "energy_eV": -17.87, "lengths_Å": {"O97–O98": 3.01, "Ti73–O97": 3.54, "Ti74–O98": 3.54}, "bonded_neighbours_Å": {"Ti73": "O98 2.00, O99 2.01, N61 2.16, N70 2.16, N72 2.18", "Ti74": "O99 2.00, O97 2.01, N61 2.16, N71 2.16, N62 2.18", "O97": "Ti75 1.92, Ti83 2.00, Ti74 2.01", "O98": "Ti82 1.92, Ti73 2.00, Ti83 2.01"}, "bader_charges_e": {"Ti73": 1.6, "Ti74": 1.6, "O97": -1.23, "O98": -1.23, "sum over the atoms from the gas": -3.68}, "moments_muB": {"cell": 7.05, "Ti73": 0.36, "Ti74": 0.36, "O97": 0.04, "O98": 0.04}, "work_function_eV": 4.7, "dipole_e_Å": 0.65, "other_bonds_since_the_reactants": "Ti73–O98, Ti73–O99, Ti74–O97, Ti74–O99, Ti75–O97, Ti77–O99, Ti82–O98, Ti83–O97 and 1 more formed, and O98–O99 parted"}]}, "structures": {"about": "Positions in Å of the reacting groups and the atoms that hold them, with the vacuum along +z. The minima and saddles are r²SCAN+rVV10's. The slab is periodic in its plane, so two bonded atoms may be printed a cell apart.", "the path's start": "N61 -3.45 8.96 13.12; N62 -3.46 11.94 13.12; N70 -6.04 7.47 13.10; N71 -6.03 10.45 13.12; N72 -3.45 5.97 13.09; Ti73 -4.31 7.46 14.23; Ti74 -4.31 10.44 14.35; Ti75 -6.91 11.95 14.22; Ti77 -1.72 8.96 14.23; Ti82 -6.90 5.97 14.21; Ti83 -6.90 8.95 14.23; O97 -4.65 10.44 17.28; O98 -4.39 9.83 18.46; O99 -3.63 8.80 18.44", "the path's end": "N61 -3.46 8.96 12.95; N62 -3.45 11.95 13.11; N70 -6.03 7.48 12.95; N71 -6.03 10.45 12.95; N72 -3.45 5.98 13.11; Ti73 -4.36 7.55 14.31; Ti74 -4.36 10.37 14.31; Ti75 -6.83 11.83 14.28; Ti77 -1.87 8.96 14.28; Ti82 -6.83 6.10 14.28; Ti83 -6.81 8.96 14.31; O97 -6.04 10.47 15.39; O98 -6.04 7.46 15.39; O99 -3.44 8.96 15.39"}, "notes_on_the_results": {"doubts": ["This slab's lowest state is magnetic in r²SCAN+rVV10, and more weakly so in RPBE, which wasn't checked against a measurement.", "The program warned of the electronic state or energy of the lowest product (unconfirmed state).", "By the path's end, O98–O99 parted too. The search didn't ask for that, and the energies include it.", "The program warned of the electronic state or energy of the path's end (unconfirmed state)."]}, "run_times": ["search for the step's paths with the learned potential PET-MAD and D3(BJ) (99 atoms): 553 s on 16 vCPUs (AMD EPYC).", "starts for a second search with the learned potential PET-MAD and D3(BJ) (99 atoms): 352 s on 8 vCPUs (AMD EPYC).", "searches for saddles and their ends with a learned potential, and not DFT (99 atoms): 32 s on one shared H100.", "r²SCAN+rVV10 relaxation, with the learned potential PET-MAD choosing the steps, 3 runs (96 to 99 atoms): 1,140 to 7,011 s each on 16 vCPUs (AMD EPYC, AMD EPYC 9755, Intel Xeon 6975P-C).", "r²SCAN+rVV10 single point, with a search for lower electronic states, 5 runs (96 to 99 atoms): 2,791 to 4,926 s each on 16 vCPUs (AMD EPYC, AMD EPYC 9755, Intel Xeon).", "r²SCAN+rVV10 relaxation of a molecule in the DFT code, with the learned potential PET-MAD choosing the steps, 2 runs (3 atoms): 35 to 133 s each on 8 vCPUs (AMD EPYC).", "r²SCAN+rVV10 single point of a molecule in the DFT code, with a search for lower electronic states, 2 runs (3 atoms): 69 to 90 s each on 8 vCPUs (AMD EPYC).", "r²SCAN+rVV10 search for saddles and their ends in the DFT code, with the learned potential PET-MAD choosing the steps (99 atoms): 13,419 s on 16 vCPUs (Intel Xeon).", "rev-vdW-DF2 single point, with a search for lower electronic states, 3 runs (96 to 99 atoms): 1,070 to 1,994 s each on 16 vCPUs (AMD EPYC 9755, Intel Xeon).", "RPBE single point, with a search for lower electronic states, 3 runs (96 to 99 atoms): 1,332 to 1,600 s each on 16 vCPUs (AMD EPYC 9755, Intel Xeon).", "rev-vdW-DF2 single point of a molecule in the DFT code, with a search for lower electronic states (3 atoms): 36 s on 8 vCPUs (AMD EPYC).", "RPBE single point of a molecule in the DFT code, with a search for lower electronic states (3 atoms): 18 s on 8 vCPUs (AMD EPYC).", "r²SCAN+rVV10 force constants by finite differences in the DFT code, 2 runs (96 to 99 atoms): 4,493 to 7,023 s each on 16 vCPUs (AMD EPYC 9755, Intel Xeon).", "r²SCAN+rVV10 force constants by finite differences in the DFT code (3 atoms): 182 s on 8 vCPUs (AMD EPYC)."]}